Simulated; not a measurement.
{"formula": "C16H14FeN6S4", "space_group": "P-1", "property": "effective masses", "method": {"name": "r²SCAN+rVV10 without spin–orbit coupling or phonons, as the bare bands' conductivity masses, averaged over each edge's carriers at 300 K", "program": "The DFT code and BoltzTraP2 26.3.1", "known_error": "We have no test on magnets or on bands as narrow as its electrons' and holes', whose masses depend strongly on the functional, and whose real carriers often hop as small polarons."}, "notes": ["A carrier's mass is the harmonic mean over directions.", "The distance to the next band is the least at one k-point, among the states within 0.1 eV of the edge.", "A density-of-states mass is that of one band with both spins which would hold as many carriers.", "The moments are held in their order, which a real crystal may have lost at 300 K. Another order, even of nearly the same energy, can halve or double a heavy mass.", "Values are capped at 50 mₑ. A heavier mass is only rough, and the interpolation's noise can make it far too light.", "Coordinates of k are in the reciprocal axes of the conventional cell.", "The remaining notes are on the crystal's structure and ground state.", "Without a U, the gap in r²SCAN+rVV10 of a compound with moments on an open d shell can be several times too narrow.", "r²SCAN+rVV10 can choose the wrong magnetic order, or give one to a crystal that really has none."], "caution": "Some of these results are doubtful; see the notes after them.", "structure": {"cell": {"a": 5.664, "b": 9.022, "c": 10.509, "alpha": 105.32, "beta": 102.64, "gamma": 102.81}, "sites": [["Fe", "1a", 0, 0, 0], ["C", "2i", 0.0233, 0.4214, 0.7926], ["C", "2i", 0.039, 0.9062, 0.7002], ["C", "2i", 0.1047, 0.4932, 0.2724], ["C", "2i", 0.3438, 0.801, 0.2887], ["C", "2i", 0.3608, 0.5633, 0.3479], ["C", "2i", 0.4153, 0.81, 0.9802], ["C", "2i", 0.4797, 0.7197, 0.3545], ["C", "2i", 0.498, 0.5243, 0.5761], ["N", "2i", 0.0426, 0.0403, 0.2093], ["N", "2i", 0.0988, 0.7288, 0.2178], ["N", "2i", 0.2527, 0.8648, 0.0012], ["H", "2i", 0.0036, 0.7935, 0.1709], ["H", "2i", 0.0052, 0.3722, 0.2639], ["H", "2i", 0.2211, 0.468, 0.8531], ["H", "2i", 0.3009, 0.4938, 0.5776], ["H", "2i", 0.3222, 0.2208, 0.5875], ["H", "2i", 0.4217, 0.9227, 0.2907], ["H", "2i", 0.4176, 0.3459, 0.3741], ["S", "2i", 0.1503, 0.8308, 0.5779], ["S", "2i", 0.359, 0.2668, 0.0504]], "relaxed_in": "r²SCAN+rVV10", "starting_structure": "a measured one from the Crystallography Open Database"}, "values": {"electron_mass_mₑ": 4.2, "electron_masses_by_direction_mₑ": {"at 7° from [01−1]": 2.5, "at 20° from [1−1−1]": 4.0, "at 23° from [111]": 16}, "electron_density_of_states_mass_mₑ": 3.0, "effective_density_of_conduction_states_at_300_K_per_cm3": 1.3e+20, "conduction_bottom_at": "zone-boundary point k = (0, 0.5, 0)", "distance_to_the_next_conduction_band_of_its_spin_eV": 0.12, "distance_to_the_conduction_bottom_of_the_other_spin_eV": 0.08, "hole_mass_mₑ": 8.4, "hole_masses_by_direction_mₑ": {"along a": 2.8, "at 13° from b": "over 50", "at 3° from the normal to the ab plane": "over 50"}, "hole_density_of_states_mass_mₑ": 7.0, "effective_density_of_valence_states_at_300_K_per_cm3": 4.6e+20, "valence_top_at": "Γ", "distance_to_the_next_valence_band_of_its_spin_eV": 1.82, "distance_to_the_valence_top_of_the_other_spin_eV": 1.04}, "ground_state": {"method": "r²SCAN+rVV10", "program": "dft", "energy_above_hull_meV_per_atom": 221, "magnetic_order": "ferromagnetic", "kind_of_order_is_decided_in_this_method": false}, "notes_on_the_results": {"notes": ["The valence band comes within 0.02 eV of its top at the zone-boundary point k = (0, 0.5, 0) too.", "Holes, whose edge lies at Γ: 2.80 mₑ along a, 1300 at 13° from b and 7000 at 3° from the normal to the ab plane, with a harmonic mean of 8.39. Their band comes within 0.02 eV of that edge at the zone-boundary point k = (0, 0.5, 0), where the gap counts as direct. Their density-of-states mass, that of one band with both spins which would hold as many carriers as all their valleys do, is 6.96 mₑ. At the edge's own wavevector, the next band of its spin lies 1.95 eV lower. Among the states within 0.1 eV of the edge, that vertical distance falls to about 1.82 eV. The other spin's edge lies about 1.04 eV lower.", "The gap of these bands, 0.59 eV, is well under HSE06's, 2.29, but HSE06 can overstate the gaps of such compounds, so either may be the nearer.", "The real crystal may be a metal, without these band edges.", "The remaining notes are on the crystal's structure and ground state.", "The magnetic order is undecided, since the lowest states are too close to rank with confidence."]}, "run_times": {"this_property": ["r²SCAN+rVV10 single point with band energies, 6 runs (41 atoms, 96 k-points, spin-polarised): from 41 s (bands at 1 k-point) to 1.9 min (bands at 320 k-points) on 16 vCPUs (AMD EPYC), summing to 7.2 min.", "BoltzTraP2, band interpolation and Boltzmann transport (41 atoms, 6 bands, 359 irreducible k-points): 6 s on 4 vCPUs (Intel Xeon).", "Together these used 1.9 vCPU-hours."]}}